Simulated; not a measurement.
{"formula": "NiTiTe2", "space_group": "Pmna", "property": "core-level shift in X-ray photoemission", "of": {"line": "Ni 2p", "reference": "NiAl, in space group 221"}, "method": {"name": "r²SCAN without spin–orbit coupling, with a core electron lifted to the Fermi level on one atom in a supercell of 32 atoms, and the valence electrons relaxed (ΔSCF). Our own script subtracts the reference crystal's result", "program": "VASP 6.6.1", "known_error": "In our tests on 43 lines of metals it missed the measured shifts by 0.3 eV on average, and Pd's and Pt's in intermetallics were about 0.6 too high."}, "notes": ["A positive shift is a higher binding energy than the reference's. The initial-state part is from the level's depth in the ground state, and the screening part is positive where the hole is screened less well than in the reference. Satellites, vibrations and surfaces are left out.", "The level's depth is from the crystal's own cell, and the screening part from two runs of the supercell with the same settings, with the hole and without. There the hole's atom is a species of its own, and the others may have softer PAW files.", "The reference was calculated at its measured structure."], "structure": {"cell": {"a": 7.829, "b": 7.278, "c": 6.374}, "sites": [["Ni", "4h", 0, 0.119, 0.1386], ["Ti", "4e", 0.2849, 0, 0], ["Te", "4g", 0.25, 0.3134, 0.25], ["Te", "4h", 0, 0.2134, 0.7477]], "relaxed_in": "r²SCAN+rVV10", "starting_structure": "a calculated one from the Open Quantum Materials Database"}, "values": {"binding_energy_from_the_fermi_level_eV": 852.53, "binding_energy_shift_eV": -0.27, "initial_state_part_eV": -0.24, "screening_part_eV": -0.03, "counted_from": "the Fermi level", "reference_counted_from": "the Fermi level"}, "ground_state": {"method": "r²SCAN+rVV10", "program": "our DFT code", "energy_above_hull_meV_per_atom": 0, "magnetic_order": "none"}, "run_times": {"this_property": ["VASP, r²SCAN ground state with its core levels, 2 runs: 33 s (2 atoms, 8,788 k-points) and 11 min (16 atoms, 240 k-points) on 16 vCPUs.", "VASP, r²SCAN ΔSCF core-level binding energy from a ground state and a core-hole run, 2 runs (32 atoms): 3.7 min (4×4×4 k-mesh) and 6.9 min (45 k-points) on 16 vCPUs (AMD EPYC).", "Together these used 6.0 vCPU-hours.", "Its runs, timed or not, include those on its reference."]}}